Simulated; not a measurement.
{"material": "amorphous SiO₂/largely crystalline HfO₂ with an oxide layer of 50% Nb and 50% Tl", "family": "dipole layers between amorphous silica and largely crystalline hafnia", "design": {"dopant": "Nb", "codopant": "Tl", "share": 50}, "added_cations_1e14_per_cm2": {"Nb": 3.63, "Tl": 3.63}, "method": "Learned potentials made this structure. NEP89 quenched the two films, and PET-MAD relaxed them, and then, with every mass set to 25 u, melted the middle of the stack at 5000 K, held it at 3200 K for 4.5 ps, cooled it to 1400 K in 9 ps and then to 100 K, and relaxed it. r²SCAN at 500 eV (PAW, Γ point, dipole correction) then relaxed it for up to 12 steps, towards 0.12 eV/Å. Atoms tagged 0 stayed where the potentials put them, and those tagged 2 moved as one body. The undoped stacks' and crystalline oxides' values were calculated beforehand in the DFT code, with the same PAW files. A threshold shift is the vacuum step of a blank, which is the same stack with a layer of HfO₂, less this stack's.", "check_against_measurements": "This method missed its check: for six elements, differences between mean shifts were 0.32 V off, where 0.25 was allowed and predicting no change gives 0.44. That supports a large change's direction, and not its size. The other quantities are unchecked. No measured shift was compared for Nb. No measured shift was compared for Tl.", "limits": "There is no silicon channel, gate metal or fixed charge, and the layer was put at the interface by hand. The potentials have no explicit long-range electrostatics. PET-MAD's energies favour large dipoles more than r²SCAN's do, so it probably exaggerates differences between layers. The slab's free faces can set its gap. The melt's height is fixed by an assumed volume for each oxide, which the added thickness mostly repeats.", "note": "This is one small glass. Its step scatters from glass to glass by 0.6 to 1.2 V, depending on the layer, so only the mean of many is a prediction. A state's shares are as the DFT code divides it among the atoms, and another division would give other shares.", "zero_of_the_shifts": "The blank only adds HfO₂ to HfO₂, which should shift nothing, yet its vacuum step lies 0.26 ± 0.05 V from that of the stack with no layer, for an unknown cause. So the zero of these shifts is unsure by about that much, and those from the blank were mostly more negative than the measured ones.", "threshold_shift_of_all_cells_V": {"mean": -0.577, "standard_error": 0.077, "cells": 125, "mean_from_the_stack_with_no_layer": -0.313}, "r2SCAN": {"vacuum_step_hafnia_less_silica_eV": -0.213, "slab_gap_eV": 3.418, "highest_filled_state_shares": {"O": 0.76, "Si": 0.0, "Hf": 0.03, "Nb": 0.01, "Tl": 0.2}, "lowest_empty_state_shares": {"O": 0.31, "Si": 0.0, "Hf": 0.03, "Nb": 0.64, "Tl": 0.02}, "threshold_shift_V": -0.703, "largest_force_left_eV_per_angstrom": 0.074, "dopants": {"Nb": {"effective_coordination_number": 4.78, "oxygen_bond_angstrom": 1.938, "share_of_its_oxygens_on_Si": 0.11, "share_of_its_oxygens_on_Hf": 0.63}, "Tl": {"effective_coordination_number": 3.82, "oxygen_bond_angstrom": 2.683, "share_of_its_oxygens_on_Si": 0.31, "share_of_its_oxygens_on_Hf": 0.44}}, "Si_O_Si_bridges": 47, "oxygens_on_one_Si": 2, "O_O_bonds": 0}, "structure_from_the_learned_potentials": {"cell_angstrom": [10.5, 10.5, 30.0], "elements": "O O O O O O O O O O Si O O Si O Si O Si Si Si O O Si O Si Si O O O O O O O O O Si Si Si Si O O O O Si Si Si Si O O O O O O Si O Si Si Si O Si Si O O O Si O O O O O O O O O Hf O O Hf O O O O Hf Hf O Hf Hf O O O O O O O Hf Hf Hf O O O Hf O O O O Hf O O O O O Hf Hf O O O O Hf O O O Hf Hf O O Hf Hf O O O Hf O Hf O O Hf Hf O Hf O Hf O O O O O O O Nb Tl O O O Nb Nb Tl O O O Tl O Nb Tl O", "tags": "11111101011001100110110011000111111010000000110010101101010001010100000021221212222211112112111112211221111222121222221121212211222221111121221111111111111111111111", "positions_angstrom": [[1.894, 5.973, 12.242], [4.311, 6.775, 12.98], [9.429, 10.226, 11.021], [1.344, 0.441, 10.134], [10.182, 4.938, 11.091], [0.569, 4.219, 13.499], [4.453, 9.65, 6.991], [9.75, 0.317, 13.649], [8.537, 1.467, 6.542], [8.519, 6.929, 10.918], [3.495, 5.646, 12.111], [7.376, 3.233, 5.229], [0.946, 4.693, 7.231], [3.688, 2.527, 12.516], [5.655, 0.044, 10.755], [6.876, 3.673, 9.153], [5.668, 2.308, 6.754], [5.837, 0.227, 12.344], [1.61, 2.007, 10.49], [7.638, 4.477, 6.27], [7.623, 4.592, 10.25], [6.957, 2.118, 9.672], [7.037, 1.801, 6.014], [3.736, 7.984, 9.05], [0.901, 2.623, 13.4], [10.396, 10.295, 9.746], [4.227, 7.091, 6.643], [0.634, 2.072, 6.822], [2.06, 8.692, 7.124], [8.491, 8.745, 12.862], [3.97, 4.147, 12.601], [3.93, 5.818, 10.553], [7.388, 0.592, 12.614], [0.625, 2.313, 11.79], [9.749, 6.437, 13.153], [10.15, 5.696, 7.255], [8.45, 7.215, 12.512], [1.544, 3.213, 7.56], [5.978, 0.838, 9.401], [6.539, 0.26, 5.637], [0.088, 8.867, 8.957], [5.784, 6.479, 8.62], [7.687, 3.846, 7.768], [4.573, 2.698, 7.88], [5.594, 7.686, 12.537], [4.77, 6.979, 9.779], [0.469, 8.68, 7.375], [9.09, 5.178, 6.129], [5.636, 7.725, 10.92], [5.279, 3.87, 8.795], [5.483, 9.257, 13.021], [10.352, 9.984, 6.599], [3.127, 2.217, 11.035], [8.808, 10.273, 12.513], [9.738, 0.863, 8.729], [0.367, 5.432, 12.473], [5.798, 6.813, 7.012], [8.954, 5.541, 10.212], [4.536, 1.378, 8.836], [9.944, 0.983, 7.129], [3.575, 8.362, 7.461], [8.206, 7.443, 19.442], [6.461, 5.6, 6.183], [2.49, 2.22, 13.561], [6.073, 9.755, 6.854], [2.828, 2.686, 21.109], [9.519, 5.755, 8.748], [6.605, 8.215, 6.702], [3.15, 3.108, 7.219], [6.627, 10.364, 8.27], [1.504, 2.949, 9.148], [10.481, 7.232, 6.857], [4.662, 1.4, 22.953], [10.207, 0.989, 17.149], [1.159, 8.121, 24.343], [1.157, 9.375, 22.76], [0.286, 2.133, 14.797], [6.408, 5.536, 23.243], [6.248, 2.676, 20.513], [1.162, 6.649, 22.955], [6.408, 4.162, 24.713], [8.156, 9.377, 22.76], [9.909, 5.538, 23.243], [4.661, 2.869, 24.345], [1.274, 10.457, 19.204], [1.025, 3.854, 20.625], [10.008, 1.146, 19.303], [1.107, 2.453, 19.105], [8.159, 6.652, 22.953], [6.059, 4.636, 16.527], [2.902, 5.253, 21.026], [1.162, 4.124, 22.763], [4.467, 0.225, 19.186], [6.585, 10.488, 20.876], [2.947, 6.448, 19.33], [1.286, 9.075, 20.671], [2.766, 1.33, 19.621], [2.911, 1.722, 24.771], [2.909, 4.163, 24.721], [9.774, 2.696, 20.764], [6.351, 6.577, 19.391], [9.904, 1.723, 24.77], [2.911, 6.973, 24.771], [3.014, 7.976, 20.901], [6.482, 5.24, 21.127], [6.38, 1.006, 18.938], [6.82, 7.322, 17.365], [6.408, 9.413, 24.718], [8.159, 1.405, 22.944], [4.659, 6.652, 22.951], [2.919, 10.489, 21.183], [9.907, 0.287, 23.244], [4.577, 3.825, 20.685], [6.408, 6.971, 24.77], [9.909, 6.973, 24.769], [4.665, 9.376, 22.758], [4.656, 4.124, 22.762], [2.909, 0.287, 23.243], [1.347, 7.704, 19.08], [8.211, 2.218, 18.77], [1.158, 1.4, 22.96], [4.666, 9.156, 20.604], [4.661, 8.121, 24.343], [7.886, 1.958, 15.808], [2.909, 9.414, 24.712], [8.159, 2.871, 24.339], [8.017, 3.752, 20.625], [7.784, 4.824, 18.865], [8.159, 4.129, 22.757], [6.414, 1.72, 24.768], [8.158, 8.121, 24.344], [9.908, 4.165, 24.714], [6.411, 0.284, 23.242], [10.08, 7.974, 20.928], [6.328, 7.981, 20.888], [10.137, 6.642, 19.373], [8.235, 9.048, 20.731], [3.41, 3.258, 15.998], [1.159, 2.873, 24.347], [3.242, 5.646, 17.4], [2.91, 5.535, 23.248], [9.904, 9.414, 24.715], [9.804, 5.233, 20.995], [4.62, 7.745, 19.006], [9.883, 0.039, 21.112], [4.853, 5.174, 19.206], [9.685, 7.359, 17.458], [8.63, 9.567, 15.883], [7.548, 3.62, 17.297], [0.709, 5.291, 16.202], [3.774, 2.968, 18.838], [8.773, 4.328, 16.21], [4.932, 1.514, 12.853], [4.318, 4.068, 17.294], [9.321, 0.876, 15.564], [4.808, 8.682, 16.634], [6.645, 9.933, 17.791], [8.835, 9.874, 18.932], [5.88, 2.436, 17.613], [2.397, 1.104, 16.107], [6.929, 6.848, 13.048], [8.216, 8.572, 17.461], [7.061, 4.008, 14.091], [1.104, 5.198, 19.117]]}, "structure_after_r2SCAN": {"cell_angstrom": [10.5, 10.5, 30.0], "elements": "O O O O O O O O O O Si O O Si O Si O Si Si Si O O Si O Si Si O O O O O O O O O Si Si Si Si O O O O Si Si Si Si O O O O O O Si O Si Si Si O Si Si O O O Si O O O O O O O O O Hf O O Hf O O O O Hf Hf O Hf Hf O O O O O O O Hf Hf Hf O O O Hf O O O O Hf O O O O O Hf Hf O O O O Hf O O O Hf Hf O O Hf Hf O O O Hf O Hf O O Hf Hf O Hf O Hf O O O O O O O Nb Tl O O O Nb Nb Tl O O O Tl O Nb Tl O", "tags": "11111101011001100110110011000111111010000000110010101101010001010100000021221212222211112112111112211221111222121222221121212211222221111121221111111111111111111111", "positions_angstrom": [[1.954, 5.757, 12.334], [4.366, 6.754, 12.968], [9.551, 10.249, 11.055], [1.425, 0.435, 10.038], [10.213, 4.88, 11.088], [0.459, 4.046, 13.525], [4.453, 9.65, 6.991], [9.78, 0.543, 13.644], [8.537, 1.467, 6.542], [8.607, 6.927, 10.954], [3.572, 5.603, 12.109], [7.376, 3.233, 5.229], [0.946, 4.693, 7.231], [3.855, 2.552, 12.444], [5.676, 0.002, 10.726], [6.876, 3.673, 9.153], [5.668, 2.308, 6.754], [5.898, 0.18, 12.311], [1.712, 1.983, 10.468], [7.638, 4.477, 6.27], [7.635, 4.603, 10.237], [6.952, 2.12, 9.671], [7.037, 1.801, 6.014], [3.736, 7.984, 9.05], [1.068, 2.53, 13.423], [10.446, 10.308, 9.737], [4.227, 7.091, 6.643], [0.634, 2.072, 6.822], [2.06, 8.692, 7.124], [8.82, 8.734, 12.95], [4.209, 4.146, 12.489], [3.895, 5.849, 10.534], [7.452, 0.478, 12.562], [0.788, 2.219, 11.81], [9.805, 6.337, 13.178], [10.15, 5.696, 7.255], [8.57, 7.228, 12.552], [1.544, 3.213, 7.56], [5.978, 0.838, 9.401], [6.539, 0.26, 5.637], [0.088, 8.867, 8.957], [5.784, 6.479, 8.62], [7.687, 3.846, 7.768], [4.573, 2.698, 7.88], [5.645, 7.674, 12.535], [4.774, 6.985, 9.783], [0.469, 8.68, 7.375], [9.09, 5.178, 6.129], [5.676, 7.694, 10.914], [5.279, 3.87, 8.795], [5.5, 9.241, 13.004], [10.352, 9.984, 6.599], [3.234, 2.219, 10.985], [8.929, 10.29, 12.553], [9.738, 0.863, 8.729], [0.39, 5.291, 12.511], [5.798, 6.813, 7.012], [8.988, 5.529, 10.233], [4.536, 1.378, 8.836], [9.944, 0.983, 7.129], [3.575, 8.362, 7.461], [8.794, 7.458, 19.587], [6.461, 5.6, 6.183], [2.694, 2.346, 13.534], [6.073, 9.755, 6.854], [3.42, 2.721, 21.236], [9.519, 5.755, 8.748], [6.605, 8.215, 6.702], [3.15, 3.108, 7.219], [6.627, 10.364, 8.27], [1.504, 2.949, 9.148], [10.481, 7.232, 6.857], [5.255, 1.444, 23.072], [10.67, 1.034, 17.259], [1.753, 8.165, 24.462], [1.75, 9.419, 22.879], [0.726, 1.961, 14.892], [7.002, 5.58, 23.361], [6.828, 2.725, 20.662], [1.755, 6.693, 23.074], [7.001, 4.206, 24.832], [8.749, 9.421, 22.879], [10.502, 5.582, 23.362], [5.254, 2.913, 24.463], [1.872, 10.497, 19.312], [1.616, 3.885, 20.744], [10.6, 1.175, 19.413], [1.689, 2.484, 19.219], [8.752, 6.696, 23.072], [6.662, 4.638, 16.607], [3.495, 5.294, 21.128], [1.756, 4.167, 22.882], [5.051, 0.266, 19.296], [7.188, 10.544, 20.996], [3.528, 6.486, 19.438], [1.866, 9.115, 20.789], [3.356, 1.372, 19.743], [3.504, 1.766, 24.889], [3.502, 4.206, 24.84], [10.366, 2.735, 20.878], [6.93, 6.626, 19.522], [10.498, 1.767, 24.889], [3.504, 7.017, 24.89], [3.596, 8.009, 21.022], [7.071, 5.288, 21.243], [6.96, 1.051, 19.111], [7.401, 7.353, 17.51], [7.002, 9.457, 24.837], [8.753, 1.449, 23.063], [5.253, 6.695, 23.07], [3.507, 10.525, 21.296], [10.5, 0.331, 23.362], [5.16, 3.877, 20.802], [7.001, 7.014, 24.888], [10.502, 7.017, 24.888], [5.259, 9.42, 22.877], [5.25, 4.168, 22.881], [3.502, 0.331, 23.362], [1.924, 7.737, 19.208], [8.778, 2.231, 18.921], [1.752, 1.444, 23.079], [5.236, 9.192, 20.729], [5.254, 8.165, 24.461], [8.303, 1.951, 15.986], [3.503, 9.458, 24.83], [8.752, 2.915, 24.458], [8.607, 3.784, 20.772], [8.395, 4.854, 19.006], [8.753, 4.173, 22.876], [7.007, 1.764, 24.886], [8.752, 8.165, 24.463], [10.501, 4.208, 24.833], [7.005, 0.328, 23.361], [10.67, 8.002, 21.07], [6.91, 8.04, 21.003], [10.72, 6.667, 19.521], [8.837, 9.077, 20.855], [4.01, 3.266, 16.1], [1.752, 2.916, 24.466], [3.819, 5.673, 17.508], [3.503, 5.578, 23.366], [10.498, 9.458, 24.834], [10.403, 5.265, 21.122], [5.194, 7.793, 19.125], [10.474, 0.076, 21.224], [5.455, 5.21, 19.303], [10.272, 7.316, 17.578], [9.187, 9.52, 15.98], [8.123, 3.651, 17.46], [1.377, 5.314, 16.337], [4.322, 3.032, 18.958], [9.382, 4.262, 16.346], [5.054, 1.502, 12.792], [4.91, 4.087, 17.398], [9.723, 0.868, 15.7], [5.416, 8.815, 16.817], [7.293, 9.965, 17.985], [9.522, 9.829, 19.045], [6.437, 2.525, 17.817], [2.821, 1.155, 16.184], [7.026, 6.948, 13.062], [8.831, 8.56, 17.598], [7.775, 3.983, 14.258], [1.683, 5.222, 19.218]]}, "run_times": ["melt and quench of 2 cells with the learned potential PET-MAD, 64 runs (164 atoms): 2,164 to 11,485 s each on 4 vCPUs (AMD EPYC, Intel Xeon).", "r²SCAN relaxation, 126 runs (164 atoms): 118 to 1,470 s each on 16 vCPUs (AMD EPYC, Intel Xeon).", "HSE06 single point, 4 runs (164 atoms): 446 to 1,003 s each on 16 vCPUs (AMD EPYC, Intel Xeon)."]}